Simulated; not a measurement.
{"material": "amorphous Sb₅₅Ge₁₀Te₂₆Se₉", "nominal_atomic_percent": {"Ge": 10.0, "Sb": 55.0, "Se": 9.0, "Te": 26.0}, "how_its_cells_were_made": "A learned potential (a NEP) cooled 6 melts of about 100 atoms (starting temperature 1200 K) at 0.7 to 2.1 K/ps, under 0.3 GPa, and another, PET-MAD, annealed them. VASP, in r²SCAN+rVV10 without spin, then relaxed each glass's atoms and volume at 0 K. The melts were cooled under a load, which was chosen to bring six trial glasses near their measured densities. So fast a quench leaves more disorder than a real glass has, and the composition may really crystallise or unmix.", "cell": "Number 5 of 6. One cell's values scatter about the glass's.", "atoms_in_the_cell": {"Ge": 10, "Sb": 54, "Se": 9, "Te": 26}, "structure": {"method": "A learned potential's quench, last relaxed in r²SCAN+rVV10 by our DFT code.", "cubic_cell_side_angstrom": 14.738, "positions_angstrom": {"Ge": [[8.13, 11.85, 4.01], [0.17, 8.13, 12.2], [8.48, 6.73, 1.04], [2.21, 7.31, 6.46], [11.96, 14.1, 3.61], [0.89, 11.76, 12.74], [12.67, 4.93, 12.71], [7.26, 13.07, 2.06], [9.35, 12.64, 11.24], [12.73, 7.99, 6.06]], "Sb": [[3.63, 8.9, 13.5], [11.13, 1.03, 7.46], [13.48, 12.68, 6.79], [6.21, 8.88, 6.81], [2.57, 14.45, 0.73], [14.52, 3.16, 13.64], [11.38, 13.24, 8.76], [4.05, 12.6, 13.88], [4.71, 6.54, 5.9], [1.81, 0.34, 8.31], [5.26, 4.34, 8.03], [6.81, 1.5, 4.48], [11.31, 12.86, 14.51], [13.67, 0.53, 5.47], [4.42, 10.22, 3.03], [2.85, 10.64, 11.24], [9.74, 9.77, 13.43], [4.24, 4.43, 11.85], [11.37, 8.37, 10.33], [8.64, 3.77, 6.42], [10.82, 11.7, 4.24], [1.09, 8.12, 3.05], [9.07, 14.53, 0.71], [6.44, 3.85, 2.55], [13.39, 14.15, 1.35], [5.98, 14.28, 12.56], [8.52, 9.39, 1.21], [10.99, 6.23, 14.62], [4.05, 5.3, 3.39], [4.67, 0.11, 7.71], [12.45, 9.14, 14.49], [11.79, 0.53, 12.91], [0.83, 14.46, 13.11], [14.46, 6.85, 0.85], [10.12, 10.58, 7.27], [10.97, 3.6, 11.01], [12.99, 2.38, 9.24], [10.98, 5.8, 9.13], [13.32, 14.0, 10.79], [4.54, 12.76, 5.71], [7.87, 3.68, 12.94], [2.81, 0.66, 11.11], [0.92, 12.61, 2.35], [1.71, 3.3, 10.8], [13.08, 4.76, 7.45], [6.54, 1.65, 14.57], [5.95, 11.14, 0.74], [6.32, 5.77, 14.45], [13.27, 2.6, 1.47], [1.86, 6.6, 9.05], [1.71, 4.68, 0.51], [6.97, 9.41, 4.09], [4.09, 10.69, 7.68], [11.3, 9.38, 2.48]], "Se": [[12.53, 9.72, 7.94], [4.61, 2.03, 5.81], [1.06, 9.07, 10.02], [5.56, 14.61, 2.81], [7.77, 12.44, 13.18], [7.75, 13.24, 9.44], [2.24, 6.81, 12.78], [13.79, 6.25, 11.0], [8.8, 1.9, 8.21]], "Te": [[1.14, 2.73, 2.52], [8.36, 6.02, 8.11], [10.01, 3.47, 0.08], [10.1, 8.29, 5.41], [6.2, 8.01, 12.63], [1.51, 14.49, 4.66], [4.17, 7.61, 1.71], [1.76, 9.8, 5.97], [13.74, 9.79, 4.14], [4.65, 6.76, 9.57], [5.78, 2.59, 10.34], [2.41, 3.71, 8.0], [7.36, 13.16, 6.09], [0.74, 5.9, 4.78], [8.85, 9.39, 9.53], [9.41, 0.61, 11.5], [10.08, 1.11, 3.06], [12.55, 5.51, 2.37], [3.87, 2.49, 14.01], [0.99, 12.45, 8.53], [5.5, 12.13, 9.96], [8.35, 5.68, 3.44], [0.91, 10.42, 0.25], [13.15, 11.38, 11.92], [11.32, 3.99, 5.42], [9.45, 7.11, 12.25]]}}, "density": {"method": "The volume that VASP's r²SCAN+rVV10 gave after the learned potential's quench.", "known_error": "It was about 4% under the measured density in 32 chalcogenide glasses and films.", "g_per_cm3": 5.88}, "thermal_conductivity": {"method": "Calculated by the harmonic theory of Allen and Feldman, in r²SCAN+rVV10 without spin, by our plane-wave PAW DFT code. That relaxed the cell's atoms again at its volume, to 0.003 eV/Å, and found its force constants by perturbation theory, at 300 eV and Γ. They were interpolated to 4×4×4 wavevectors. The long-ranged forces of the Born charges are left out in this cell, where the filled and empty levels at that k-point, which may be a defect's, lie within 0.5 eV, and the levels there are smeared by 0.05 eV. A mode's diffusivity sums its couplings to the others by the heat flux, and we gave that sum's delta function a Gaussian's standard deviation of 0.3 meV, which is four spacings of the lower half of the modes. The modes have Bose–Einstein statistics, and the structure is frozen at every temperature. Anharmonicity, the long free paths of sound waves, any electrons' heat and a film's interfaces are left out.", "known_error": "It usually reads low, and it failed its check on changes. For about 35 chalcogenide glasses and films at room temperature, it gave a median of about 0.75 of the measured value, and 0.6 to 1.15 for eight in ten. Most bulk selenides read about 0.7, as did Ge₂Sb₂Te₅, the best-measured film, while one laboratory's films and two Te-rich glasses mostly read high. It followed the changes among bulk Ge–Ga–Se glasses, but among like tellurides it did worse than assuming none. Other temperatures are unchecked, and many such glasses soften or crystallise below 600 K.", "at_300_k_w_per_m_k": 0.152, "along_x_y_and_z_at_300_k_w_per_m_k": [0.146, 0.153, 0.157], "by_temperature_w_per_m_k": {"100 K": 0.143, "150 K": 0.148, "200 K": 0.15, "250 K": 0.151, "300 K": 0.152, "400 K": 0.152, "500 K": 0.153, "600 K": 0.153}}, "notes_on_the_results": {"remarks": ["5 of the 6 melts showed Bragg peaks at first, and ended amorphous only when cooled again, faster."]}, "run_times": ["r²SCAN+rVV10 relaxation, perturbation theory and Allen–Feldman sums in our DFT code (99 atoms): 1,125 s on 16 vCPUs (AMD EPYC)."]}